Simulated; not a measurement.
{"formula": "BaMgAg", "space_group": "P-62m", "property": "electric field gradients and quadrupole couplings", "method": {"name": "r²SCAN", "program": "dft", "known_error": "In our tests on 74 crystals, 83 quadrupole couplings of various elements lay typically 10% from the measured ones, and within 25% four times in five, though small ones can be far off."}, "notes": ["The gradients are for atoms at rest. Vzz is the tensor's principal value of largest size. A coupling is the size of eQVzz/h, for the isotope's tabulated quadrupole moment Q (Stone, IAEA, INDC(NDS)-0833, 2021). A site's number counts its element's sites in the structure's order."], "caution": "Some of these results are doubtful; see the notes after them.", "values": {"sites": {"Ba": {"Vzz_1e21_V_per_m2": 4.68, "asymmetry": 0.31, "isotope": "137Ba", "quadrupole_coupling_size_MHz": 26.7, "highest_NQR_line_MHz": 13.6}, "Mg": {"Vzz_1e21_V_per_m2": 0.65, "asymmetry": 0.91, "Vzz_axis": "at right angles to c", "isotope": "25Mg", "quadrupole_coupling_size_MHz": 3.14, "highest_NQR_line_MHz": 0.844}, "Ag1": {"Vzz_1e21_V_per_m2": -3.47, "asymmetry": 0.0}, "Ag2": {"Vzz_1e21_V_per_m2": 9.75, "asymmetry": 0.0}}}, "structure": {"cell": {"a": 8.41, "c": 4.584}, "sites": [["Ba", "3f", 0.4184, 0, 0], ["Mg", "3g", 0.7792, 0, 0.5], ["Ag", "1a", 0, 0, 0], ["Ag", "2d", "1/3", "2/3", 0.5]], "relaxed_in": "r²SCAN", "starting_structure": "a calculated one from the Alexandria database"}, "ground_state": {"method": "r²SCAN", "program": "dft", "energy_above_hull_meV_per_atom": 23, "magnetic_order": "none"}, "notes_on_the_results": {"notes": ["At Ba, Ag1 and Ag2, a coarser mesh of k-points may change the gradient by up to a quarter, or by 0.04 × 10²¹ V/m² where it is small.", "Where the asymmetry is near 1, Vzz's sign and axis say little.", "The remaining notes are on the crystal's structure and ground state.", "Another structure of this formula, one from OQMD in space group Pnma, lies 6 meV per atom below the crystal."]}, "run_times": {"this_property": ["r²SCAN single point with electric field gradients (9 atoms, 1,800 k-points): 23 s on 16 vCPUs (AMD EPYC).", "r²SCAN single point with electric field gradients (9 atoms, 896 k-points): 46 s on 4 vCPUs (AMD EPYC).", "Together these used 9.2 vCPU-minutes."]}}